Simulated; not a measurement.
{"formula": "NaSeO2Cl", "space_group": "P2_1/m", "property": "relaxed structure and formation energy", "method": {"name": "r²SCAN", "program": "dft", "known_error": "On oxides and halides in our tests, it missed measured formation enthalpies by 0.07 eV per atom and volumes by 1% on average. Its competing phases and elements may have used any of our builds. Put on one zero, their energies agreed within 0.13 meV per atom in nine of ten, but about one magnetic run in fifty ended in another state."}, "notes": ["A learned potential took the relaxation's first steps, and DFT finished it. No distortion of lower symmetry was looked for, except any that an order of spins or orbitals brings, so the crystal may be unstable against one.", "The hull is built from a list of measured and predicted phases of these elements, in the same method. Most of those were relaxed by a learned potential and then loosely by DFT, which in a few left the potential's cell as it was.", "A label such as O1 counts that element's sites, in the structure's order.", "The formation energy is relative to bcc Na, trigonal Se, Cl₂ molecules and O₂ molecules.", "Our list of phases has no other structure of this formula, so none was compared.", "The gap in r²SCAN is typically 20 to 30% too narrow, by our tests."], "values": {"formation_energy_eV_per_atom": -1.199, "energy_above_hull_meV_per_atom": 63, "cohesive_energy_eV_per_atom": 3.32, "band_gap_eV": 2.69, "gap_is_direct": false, "least_direct_gap_eV": 2.8, "density_g_per_cm3": 3.31, "volume_Å3_per_atom": 16.99, "magnetic_order": "none", "dimensions_of_bonding": 3, "is_polar": false, "nearest_neighbours_Å": {"Se–O": 1.63, "Na–O": 2.44, "Na–Cl": 2.7}, "neighbours": {"Na": "3 O (2 at 2.44 and 1 at 2.49 Å) and 3 Cl (1 at 2.70 and 2 at 2.82 Å) [NaO₃Cl₃ octahedron, angles 79 to 109°; 1 more O at 3.16 Å]", "Se": "4 O (1 at 1.63, 1 at 1.84 and 2 at 2.08 Å, the nearest two 103° apart)", "Cl": "3 Na (1 at 2.70 and 2 at 2.82 Å)", "O1": "3 Se (1 at 1.84 and 2 at 2.08 Å)", "O2": "1 Se at 1.63 Å and 3 Na (2 at 2.44 and 1 at 2.49 Å)"}, "shortest_distances_of_other_pairs_Å": {"Na–Na": 3.54}, "lowest_mixture_of_other_formulas": [{"formula": "SeO2", "space_group": "P4_2/mbc", "share_of_atoms": 0.6, "formation_energy_eV_per_atom": -0.705, "structure_is_from": "the Materials Project"}, {"formula": "NaCl", "space_group": "Fm-3m", "share_of_atoms": 0.4, "formation_energy_eV_per_atom": -2.098, "structure_is_from": "the Materials Project"}], "energy_above_that_mixture_meV_per_atom": 63}, "structure": {"cell": {"a": 6.024, "b": 3.979, "c": 7.307, "beta": 104.05}, "sites": [["Na", "2e", 0.2294, 0.25, 0.4652], ["Se", "2e", 0.1333, 0.25, 0.8978], ["Cl", "2e", 0.5624, 0.25, 0.276], ["O", "2e", 0.927, 0.25, 0.046], ["O", "2e", 0.9709, 0.25, 0.6841]], "relaxed_in": "r²SCAN", "before_relaxation": {"source": "a calculated one from the Alexandria database", "space_group": "P2_1/m", "cell": {"a": 6.175, "b": 4.011, "c": 7.41, "beta": 103.66}, "sites": [["Na", "2e", 0.234, 0.25, 0.4659], ["Se", "2e", 0.1322, 0.25, 0.8965], ["Cl", "2e", 0.561, 0.25, 0.2738], ["O", "2e", 0.9251, 0.25, 0.0448], ["O", "2e", 0.9734, 0.25, 0.6823]]}}, "notes_on_the_results": {"notes": ["Through its 3 Cl and 3 O, Na shares edges with 6 Na, and corners with 3 Se. Through its 4 O, Se shares edges with 2 Se, and corners with 3 Na and 2 Se (Se–O–Se 146°).", "No moments survive from a start with parallel spins.", "The band gap is indirect, from Γ to a point near k = (0.5, 0.36, −0.5). The least direct gap lies at a point near k = (0.01, 0.35, 0.49). Here k is in the reciprocal axes of the conventional cell."]}, "run_times": {"relaxation_and_ground_state": ["The learned potential PET-MAD, first guess at the structure, which DFT may not use (10 atoms): 12 s on 4 vCPUs (AMD EPYC).", "r²SCAN single point, 2 runs (10 atoms): 11 s (48 k-points, spin-polarised) and 16 s (240 k-points) on 4 vCPUs (Intel Xeon).", "r²SCAN relaxation (10 atoms, 48 k-points, 7 steps): 18 s on 4 vCPUs (Intel Xeon).", "r²SCAN single point with band energies (10 atoms, 60 k-points, bands at 121 k-points): 4 s on 16 vCPUs (AMD EPYC).", "r²SCAN single point with band energies, 2 runs (10 atoms, 60 k-points): 11 s (bands at 30 k-points) and 14 s (bands at 66 k-points) on 4 vCPUs (Intel Xeon).", "Together these used 6.5 vCPU-minutes."]}}